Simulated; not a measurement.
{"formula": "Ta3SeI4Br3", "space_group": "P3m1", "property": "spin–orbit splittings at the band edges", "method": {"name": "r²SCAN with spin–orbit coupling", "program": "dft", "known_error": "In our tests on 11 semiconductors with no atom heavier than tellurium, r²SCAN's split-off energies were typically 5% under the measured ones (in Carrier and Wei, arXiv:cond-mat/0403409), while its gaps are usually too narrow, and its spin splittings have had only one test against measurement (Sakano et al., arXiv:1205.3005)."}, "notes": ["The bands, and so the gap, were made self-consistent with spin–orbit coupling, with no atom moved.", "Coordinates of k are in the reciprocal axes of the conventional cell."], "caution": "The crystal's structure or ground state is in some doubt; see the notes after the results.", "structure": {"cell": {"a": 7.434, "c": 6.634}, "sites": [["Ta", "3d", 0.1293, 0.8707, 0], ["Se", "1a", 0, 0, 0.2865], ["I", "1b", "1/3", "2/3", 0.7729], ["I", "3d", 0.5026, 0.4974, 0.2337], ["Br", "3d", 0.8353, 0.1647, 0.7469]], "relaxed_in": "r²SCAN+rVV10", "starting_structure": "a calculated one, made by putting other elements into a structure from the Materials Project or the Crystallography Open Database and relaxing it with the learned potential PET-OMat"}, "values": {"r²SCAN_gap_without_the_coupling_eV": 0.94, "r²SCAN_gap_with_the_coupling_eV": 0.92, "valence_top_at": "near k = (0.29, 0, 0.12)", "conduction_bottom_at": "near k = (0.17, 0, 0)", "valence_spin_splitting_meV": 35, "conduction_spin_splitting_meV": 28, "conduction_spin_splitting_coefficient_α_eV_Å": 0.12}, "ground_state": {"method": "r²SCAN+rVV10", "program": "dft", "energy_above_hull_meV_per_atom": 0, "magnetic_order": "none"}, "notes_on_the_results": {"notes": ["Without the coupling, neither edge is a threefold level that lies clear of the other bands, so no split-off energy is given.", "Spins at the valence edge: the band's two branches lie 35 meV apart. The edge is a valley away from the k-points at which time reversal makes them meet, so it has no linear coefficient. Of such points the band comes nearest to the edge at Γ, 13 meV lower, near which its branches part by 2αk, with α of 0.10 eV Å along [0 0 1] and next to nothing across it.", "Spins at the conduction edge: the band's two branches lie 28 meV apart. The edge lies 0.163 Å⁻¹ from Γ, where time reversal makes them meet, and 9.8 meV lower than the band there. Near Γ they part by 2αk, with a linear coefficient α of 0.12 eV Å across [0 0 1] and next to nothing along it. The spins circle round the point at right angles to k, in Rashba's pattern. Their component along any one axis makes up at most 50% of their squared length, with each direction of k weighted by its splitting squared. Rashba's pattern makes up 100% of the spins' squared length, with the same weights.", "The remaining notes are on the crystal's structure and ground state.", "At its size, the gap in r²SCAN+rVV10 is typically 20 to 40% too narrow, by our tests, and can be under half the real one."]}, "run_times": {"this_property": ["r²SCAN single point, 2 runs (11 atoms): 22 s (36 k-points) and 37 s (150 k-points) on 4 vCPUs (Intel Xeon).", "r²SCAN single point with band energies (11 atoms, 5×5×5 k-mesh, bands at 79 k-points): 12 s on 16 vCPUs (AMD EPYC).", "r²SCAN single point with band energies (11 atoms, 5×5×5 k-mesh, bands at 42 k-points): 36 s on 4 vCPUs (Intel Xeon).", "r²SCAN+SOC single point with band energies (11 atoms, 4×4×4 k-mesh, with a search for the band edges over many further k-points): 41 s on 16 vCPUs (AMD EPYC).", "Together these used 20 vCPU-minutes."]}}